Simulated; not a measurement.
{"formula": "GaAl3N4", "space_group": "Cm", "property": "surface energy and band edges", "of": {"face": "(1 0 0)", "terminations": ["2 N, with 2 Al at 0.58 Å beneath it as cut", "GaAl, with 2 N at 0.63 Å beneath it as cut"]}, "method": {"name": "r²SCAN on a slab", "program": "dft"}, "notes": ["The cut breaks 5.9 Al–N (1.91 Å) and 5.9 Ga–N (1.95 Å) bonds per nm², for the two new faces together.", "The slab's two sides differ, so its energy and stress are their means, and any pair of numbers is in the order of the terminations.", "The slab is bare and stoichiometric. A learned potential (PET-OMat) chose its cut.", "The remaining notes are on the crystal's structure and ground state.", "The gap in r²SCAN is typically 20 to 30% too narrow, by our tests."], "caution": "Some of these results are doubtful; see the notes after them.", "structure": {"cell": {"a": 11.437, "b": 3.125, "c": 5.41, "beta": 118.23}, "sites": [["Ga", "2a", 0, 0, 0], ["Al", "2a", 0.2479, 0, 0.5825], ["Al", "2a", 0.4992, 0, 0.4999], ["Al", "2a", 0.7503, 0, 0.0836], ["N", "2a", 0.1937, 0, 0.1936], ["N", "2a", 0.4357, 0, 0.7633], ["N", "2a", 0.6886, 0, 0.6899], ["N", "2a", 0.9389, 0, 0.2791]], "relaxed_in": "r²SCAN", "starting_structure": "an ordered model of a disordered alloy, made by putting other elements into a structure from the Materials Project or the Crystallography Open Database and relaxing it with the learned potential PET-OMat", "slab": {"atoms": 32, "thickness_A": 20.2, "surface_cell": {"a": 3.13, "b": 5.41, "gamma": 90.0}}}, "values": {"mean_surface_energy_J_per_m2": null, "ionisation_energy_eV": null, "electron_affinity_eV": null}, "ground_state": {"method": "r²SCAN", "program": "dft", "energy_above_hull_meV_per_atom": 5, "magnetic_order": "none"}, "notes_on_the_results": {"notes": ["As cut, the slab has an electric field inside, from a polar cut or from charge that passes between its sides, and it wasn't relaxed. Another termination of this face needn't have one. Such a field tilts a slab's levels, and makes its energy depend on its thickness. So its figures are unreliable, and none is given as a value."], "on_the_method": {"known_error": "None applies, since it gives no value."}}, "run_times": {"this_property": ["The learned potential PET-OMat, first guess at the structure, which DFT may not use (8 atoms): 10 s on 4 vCPUs (Intel Xeon).", "The learned potential PET-OMat, screening and relaxations of candidate slabs, 4 runs (at most 128 atoms): from 51 s (1 face) to 3.0 min (14 faces) on 16 vCPUs, summing to 6.5 min.", "r²SCAN single point, 16 runs: from 9 s (24 atoms, 28 k-points, cell with vacuum) to 2.0 min (40 atoms, 180 k-points, cell with vacuum) on 16 vCPUs (AMD EPYC), summing to 12 min.", "r²SCAN single point, 7 runs: from 9 s (8 atoms, 140 k-points) to 56 s (32 atoms, 14 k-points, cell with vacuum) on 4 vCPUs, summing to 2.6 min.", "r²SCAN relaxation in a fixed cell (32 atoms, 12 k-points, cell with vacuum, 5 steps): 43 s on 4 vCPUs (Intel Xeon Platinum 8488C).", "r²SCAN relaxation in a fixed cell, 7 runs (cell with vacuum): from 13 s (24 atoms, 18 k-points, 5 steps) to 76 s (40 atoms, 84 k-points, 5 steps) on 16 vCPUs (AMD EPYC), summing to 4.1 min.", "r²SCAN single point with band energies (48 atoms, 14 k-points, bands at 23 k-points, cell with vacuum): 37 s on 16 vCPUs (AMD EPYC).", "r²SCAN single point with band energies, 2 runs (8 atoms, bands at 1 k-point): 4 s (72 k-points) and 4 s (80 k-points) on 4 vCPUs (Intel Xeon).", "HSE06 single point (8 atoms, 72 k-points): 5 s on 16 vCPUs (AMD EPYC).", "HSE06 single point, 3 runs (cell with vacuum): from 3.2 min (32 atoms, 8 k-points) to 6.1 min (24 atoms, 28 k-points) on 16 vCPUs (AMD EPYC), summing to 14 min.", "Together these used 10 vCPU-hours.", "These runs were for 4 cuts of its faces together."]}}